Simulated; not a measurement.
{"formula": "ScAlSi", "space_group": "Cmcm", "property": "optical response and colour of a metal", "method": {"name": "r²SCAN", "program": "dft", "known_error": "In our tests on 21 metals, its reflectance near 633 nm missed the measured one by 4 percentage points in the median, but by 19 to 28 in copper, TiN and AuAl₂, and in an earlier test by 38 in VN."}, "notes": ["The spectrum is that of independent particles, without local fields or spin–orbit coupling. The free electrons' damping isn't calculated, but taken as 0.1 eV. The transitions between bands are smeared by 0.1 eV, and their lifetimes, which would smooth peaks and dips, are left out.", "A reflectance is a flat surface's at normal incidence, and the colour is that of its mirror reflection in daylight. They and ε are means over polarisations. The film is free-standing and has that mean ε, and the sunlight is AM1.5G. The sphere is far smaller than the wavelength, and a value for a range is a mean over photon energy.", "The lowest plasmon is taken as the first energy at which ε₁ rises through zero with an ε₂ under 2, or under 5 if that zero is sharp. The strongest peak of energy loss can lie far higher. Over 8 eV ε₁ often grazes zero, so the plasmon can be many eV wide, and another zero could have counted. Its energy hasn't been tested against measurement."], "structure": {"cell": {"a": 3.889, "b": 9.689, "c": 5.472}, "sites": [["Sc", "4c", 0, 0.3058, 0.25], ["Al", "4a", 0, 0, 0], ["Si", "4c", 0, 0.6066, 0.25]], "relaxed_in": "r²SCAN", "starting_structure": "a calculated one, made by putting other elements into a structure from the Materials Project or the Crystallography Open Database and relaxing it with the learned potential PET-OMat"}, "values": {"unscreened_plasma_energy_of_free_electrons_eV": 4.18, "least_unscreened_plasma_energy_over_polarisations_eV": 3.18, "polarisation_of_plasmon_and_onset": "along a", "lowest_plasmon_eV": 16.17, "interband_onset_eV": null, "reflectance_percent": {"450 nm": 51, "550 nm": 56, "633 nm": 56, "650 nm": 56}, "permittivity_at_633_nm": {"ε1": 4.1, "ε2": 25}, "interband_ε2": {"0.5 eV": 19, "0.75 eV": 26, "1 eV": 34, "1.25 eV": 29, "1.5 eV": 26, "2 eV": 24, "3 eV": 19, "5 eV": 11}, "colour_CIELAB": {"L*": 79, "a*": -1, "b*": 3, "C*": 4}, "sunlight_absorbed_by_an_opaque_piece_percent": 44, "daylight_through_a_10_nm_film_percent": 19, "width_of_hyperbolic_range_eV": 0.0, "absorption_of_a_small_sphere_in_water_um2_per_um3": {"400 to 700 nm": 12, "700 to 1350 nm": 4.2}, "mean_interband_ε2_from_800_to_2500_nm": 27}, "ground_state": {"method": "r²SCAN", "program": "dft", "energy_above_hull_meV_per_atom": 11, "magnetic_order": "none"}, "notes_on_the_results": {"notes": ["The free electrons' plasma energy is 4.18 eV (4.9 along a, 3.2 along b and 4.2 along c). The plasmon is given for light polarised along a, where the crystal conducts best. That polarisation's ε₁ first rises through zero at 0.78 eV, but with an ε₂ of 37 that is too damped to count as a plasmon. The lowest zero that is sharp, or has little loss, is the plasmon at 16.17 eV.", "Up to 8 eV, the mean ε₂ of the transitions between bands has a local peak of 34 at 1.0 eV. For light polarised along a, the ε₂ of the transitions between bands is already over 1 at 0.3 eV, the lowest energy that is looked at, so no onset is given. A clear window, in which it stays under 1 just above the plasmon, is looked for only where the plasmon lies under 5 eV.", "At 633 nm, by axis, ε is −5.2 + 24i along a, 11 + 24i along b and 6.1 + 27i along c. Depending on the polarisation, it reflects 61% along a, 52% along b and 55% along c, a contrast of 9 points.", "The absorption of a small sphere of it in water has no strong, clear peak between 0.5 and 5 eV, but rises to 49 μm² per μm³ by 5 eV. The sphere's plasmon needs ε₁ near −3.5 and a small ε₂.", "From 1.56 eV to 4.05 eV, ε₁ is negative for one polarisation and positive for another, and that is the widest of several such stretches. But to count as hyperbolic it has to be larger in size than ε₂ in both, and no such range is 0.05 eV wide. Within that stretch it comes nearest at 2.20 eV, where ε is −4.8 + 20i along a, 8.1 + 23i along b and 3.8 + 30i along c."]}, "run_times": {"this_property": ["r²SCAN single point with independent-particle optics (6 atoms, 600 k-points, 300-point k-mesh for the optics, 61 bands, k·p interpolation between the k-points): 49 s on 4 vCPUs (AMD EPYC)."]}}